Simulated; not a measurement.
{"formula": "Ni3MoO4(TeO3)2", "space_group": "P2_12_12_1", "property": "magnetic ground state among collinear orders", "method": {"name": "r²SCAN+U (U = 2.4 eV on Ni and 2.7 eV on Mo)", "program": "dft", "known_error": "On oxides and halides with a U in our tests, it told rightly whether a magnet has a net moment or is an antiferromagnet in 158 of 184, missed measured ordered moments by 0.3 μB on average, and gave an order to 10 of 11 that really have none. Its competing phases and elements may have used any of our builds. Put on one zero, their energies agreed within 0.13 meV per atom in nine of ten, but about one magnetic run in fifty ended in another state."}, "notes": ["The moments are spins alone, and a site's is that within a sphere whose radius is about 0.4 of its atom's shortest bond.", "A label such as Ni1 counts that element's sites, in the structure's order.", "The values with spin–orbit coupling rest on a further run, with no atom moved and the spins started along c. All the others leave it out.", "In our tests on oxides of divalent Mn or Ni, the gap in r²SCAN with a U was mostly too narrow, by up to 1.8 eV."], "caution": "Some of these results are doubtful; see the notes after them.", "values": {"magnetic_order": "antiferromagnetic", "kind_of_order_is_decided_in_this_method": true, "net_moment_μB_per_formula_unit": 0.0, "site_moments_μB": {"Ni1": [1.68, -1.68], "Ni2": [1.69, -1.69], "Ni3": [1.69, -1.69], "O8": [0.04, -0.04]}, "with_spin_orbit": {"sizes_of_spin_moments_μB": {"Ni": 1.69}}, "without_it_on_the_same_k_points": {"sizes_of_spin_moments_μB": {"Ni": 1.69}}, "list_of_orders": [{"order": "the ground state's order (spins opposed in all of the Ni2–Ni3 pairs at 3.04 Å, all of the Ni1–Ni3 pairs at 3.17 Å, none of the Ni1–Ni2 pairs at 3.42 Å and all of the Ni1–Ni1 pairs at 3.48 Å)", "energy_meV_per_magnetic_atom": -3.4}, {"order": "spins opposed in none of the Ni2–Ni3 pairs at 3.04 Å, none of the Ni1–Ni3 pairs at 3.17 Å, all of the Ni1–Ni2 pairs at 3.42 Å and all of the Ni1–Ni1 pairs at 3.48 Å", "energy_meV_per_magnetic_atom": -3.2}, {"order": "spins opposed in none of the Ni2–Ni3 pairs at 3.04 Å, none of the Ni1–Ni3 pairs at 3.17 Å, all of the Ni1–Ni2 pairs at 3.42 Å and half of the Ni1–Ni1 pairs at 3.48 Å", "energy_meV_per_magnetic_atom": -2.6}, {"order": "parallel spins", "energy_meV_per_magnetic_atom": 0}]}, "structure": {"cell": {"a": 4.963, "b": 10.204, "c": 17.629}, "sites": [["Ni", "4a", 0.2003, 0.2182, 0.0669], ["Ni", "4a", 0.2475, 0.0382, 0.2299], ["Ni", "4a", 0.2479, 0.3903, 0.2158], ["Mo", "4a", 0.2041, 0.5139, 0.8975], ["Te", "4a", 0.1918, 0.7216, 0.1839], ["Te", "4a", 0.1935, 0.0323, 0.9183], ["O", "4a", 0.0422, 0.2129, 0.2307], ["O", "4a", 0.0682, 0.6503, 0.6175], ["O", "4a", 0.0717, 0.1442, 0.7154], ["O", "4a", 0.0732, 0.5774, 0.4556], ["O", "4a", 0.0789, 0.4203, 0.7079], ["O", "4a", 0.0772, 0.4421, 0.3183], ["O", "4a", 0.0803, 0.9793, 0.3319], ["O", "4a", 0.0841, 0.9154, 0.6279], ["O", "4a", 0.0991, 0.8415, 0.4712], ["O", "4a", 0.1096, 0.6489, 0.9487]], "relaxed_in": "r²SCAN+U (U = 2.4 eV on Ni and 2.7 eV on Mo)", "starting_structure": "a measured one from the Crystallography Open Database"}, "ground_state": {"method": "r²SCAN+U", "program": "dft", "energy_above_hull_meV_per_atom": 0}, "notes_on_the_results": {"notes": ["By their coarse meshes of k-points, the list's energies can be several meV off.", "Spins are opposed in all of the Ni2–Ni3 pairs at 3.04 Å and in all at 3.08 Å.", "This is the lowest state found from 60 collinear starts. The list's distances and energies, per Ni, are from rougher runs with fewer k-points, on the structure relaxed from parallel spins. With the full k-points, and relaxed only where that promised a gain, this state lies 3.4 meV per Ni below parallel spins. Relaxing this order promised next to no gain, so its structure is the one to which the parallel start relaxed. The list leaves out further states, from −2.4 up."]}}